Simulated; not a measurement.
{"formula": "Ge8Te7Se", "space_group": "R3m", "property": "electronic permittivity and Born charges", "method": {"name": "HSE06 perturbation theory, with the ions held, on the structure from r²SCAN+rVV10", "program": "dft", "known_error": "In our tests of HSE06 on 19 crystals without moments, the electronic permittivity was typically 2% from the measured one, and at worst 35% too low."}, "notes": ["The structure's stability wasn't tested in HSE06.", "The values leave out spin–orbit coupling."], "caution": "Some of these results are doubtful; see the notes after them.", "values": {"electronic_permittivity": null, "refractive_index": null, "principal_refractive_indices": null, "birefringence": null, "reflectance_below_the_gap": null, "electronic_polarisability_Å3_per_formula_unit": null, "electronic_permittivity_tensor": null, "born_charges_e": null}, "structure": {"cell": {"a": 8.284, "c": 21.624}, "sites": [["Ge", "3a", 0, 0, 0], ["Ge", "3a", 0, 0, 0.4993], ["Ge", "9b", 0.1585, 0.8415, 0.8318], ["Ge", "9b", 0.1654, 0.8346, 0.334], ["Te", "3a", 0, 0, 0.2663], ["Te", "9b", 0.1665, 0.8335, 0.0991], ["Te", "9b", 0.1666, 0.8334, 0.5991], ["Se", "3a", 0, 0, 0.7716]], "relaxed_in": "r²SCAN+rVV10", "starting_structure": "an ordered model of a disordered alloy, made by putting other elements into a structure from the Materials Project or the Crystallography Open Database and relaxing it with the learned potential PET-OMat"}, "ground_state": {"method": "r²SCAN+rVV10", "program": "dft", "energy_above_hull_meV_per_atom": 37, "magnetic_order": "none"}, "notes_on_the_results": {"notes": ["The numbers that follow are only as calculated, and are too unsure to count as results. The response to a field didn't converge with the k-points of our usual mesh, and no finer one was run.", "Electronic permittivity ε∞, with the ions held: 25.19 in the plane of a and b and 20.07 along c, with a mean of 23.48. Well below the gap and above the vibrations, the mean gives a refractive index of 4.846, and the birefringence is 0.539, with the lower index for a field along c.", "Born charges in e, as means over directions, with their range over an element's sites: Ge +4.34 to +4.66, Te −4.79 to −3.10, Se −4.10.", "Where the gap without exact exchange is narrow or closed, as it is here, HSE06's electronic permittivity can be far off.", "The remaining notes are on the crystal's structure and ground state.", "In r²SCAN+rVV10, a gap as narrow as this crystal's is often half the real one, or less."]}, "run_times": {"this_property": ["HSE06 single point (16 atoms, 25 k-points): 36 s on 16 vCPUs (AMD EPYC).", "HSE06 DFPT permittivity and Born charges with their ground state (16 atoms, 25 k-points): 12 min on 32 vCPUs (AMD EPYC).", "Together these used 6.4 vCPU-hours."]}}